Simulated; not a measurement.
{"material": "amorphous PrYO₃ on 4H-SiC", "family": "amorphous insulators on GaN and silicon carbide", "design": {"channel": "4H-SiC", "host": "Y", "guest": "Pr", "share": 0.5, "nitrogen": 0}, "what": "one periodic stack of partly crystallised PrYO₃ and 4H-SiC(0001), with two interfaces", "formula": "Pr18Y18C120H24O66Si120", "method": "Quenched from the melt with the learned potential PET-MAD, and partly relaxed in r²SCAN (our DFT code) with the channel's inner planes held. The barriers use this stack's line-up, HSE06 edges for the channel, and dielectric-dependent PBE0 edges for the vibrating glass. The channel is two mirrored halves, whose backs are capped with hydrogen and face each other across a gap.", "check_against_measurements": {"summary": "Barriers for holes were compared with 18 photoemission values from three groups, mostly of simple oxides on GaN. A change of insulator within one group's values was 0.63 eV off, against 1.03 eV for predicting no change, but among the metal oxides alone it was hardly better than predicting no change. Barriers for electrons failed the same check (1.6 eV off, no better than no change), and oxynitrides, the interface's own dipole and the other properties are unchecked.", "properties": {"barrier for holes": {"bar": "missed, with an error in a change of 0.63 eV, where 0.5 was allowed and predicting no change gives 1.03", "least_change_taken_as_resolved": "0.65 eV"}}, "failed": {"barrier for electrons": "an error in a change of 1.63 eV, against a bar of 0.50 and 1.60 for predicting no change"}}, "known_limit": "Against 12 measured cases on GaN and SiC, ten of this method's conduction edges were within about 0.8 eV, as often high as low. MgO's was about 3 eV too low, and that of an oxide of Al and Ti 1.5 eV too high. So a change in the barrier for electrons between insulators was no better than predicting none. Where our DFT code holds a lanthanide's 4f shell in the core, it uses pslibrary's PAW files with an added f projector. That projector was set by agreement with VASP, so a repeat in VASP isn't wholly independent.", "caveats": ["The learned potential treated Pr as La. DFT has Pr with its 4f shell in the core, so the edges leave out any 4f levels.", "By our own rule, a cell is partly crystallised if its cations' strongest Bragg peak is over half a perfect crystal's. Glassy ones have 0.15 to 0.4 of it, and some lie between.", "The hybrid's gaps of these glasses can miss those of real films by about 2 eV either way. Silica's is 9.9 eV against a measured 8.9 (Afanas'ev and Stesmans, 2000), and MgO's barriers on GaN are 2.3 eV for holes and 0.1 for electrons, against a measured 1.2 and 2.8 (Supardan and colleagues, 2019)."], "quench_ps": 14.1, "partly_crystallised": true, "strongest_bragg_peak_of_the_cations": 0.556, "barriers_ev": {"electrons": -0.022, "holes": 2.265}, "r2scan_gap_at_one_k_point_ev": 1.501, "largest_force_left_ev_angstrom": 0.059, "structure_from_learned_potential": {"lattice_angstrom": [[9.228, 5.328, 0.0], [-9.228, 5.328, 0.0], [0.0, 0.0, 46.211]], "sites_fractional": [["Si", 0.9997, 0.5004, 0.5934], ["Si", 0.1647, 0.8338, 0.5944], ["Si", 0.0007, 0.0029, 0.5929], ["Si", 0.1661, 0.333, 0.594], ["Si", 0.3309, 0.6647, 0.593], ["Si", 0.3336, 0.1694, 0.5942], ["Si", 0.4992, 0.4993, 0.5898], ["Si", 0.6574, 0.8273, 0.5927], ["Si", 0.499, 0.0001, 0.5933], ["Si", 0.6673, 0.3375, 0.5934], ["Si", 0.8307, 0.6687, 0.5937], ["Si", 0.8292, 0.1642, 0.5931], ["C", 0.1657, 0.6676, 0.5797], ["C", 0.3315, 0.0007, 0.5802], ["C", 0.1672, 0.1686, 0.5795], ["C", 0.3312, 0.4989, 0.5792], ["C", 0.4955, 0.8323, 0.5789], ["C", 0.4991, 0.3328, 0.5789], ["C", 0.6647, 0.6658, 0.5785], ["C", 0.8293, 0.9968, 0.5798], ["C", 0.665, 0.1679, 0.5795], ["C", 0.8341, 0.5029, 0.5796], ["C", 0.9995, 0.8347, 0.5798], ["C", 0.9989, 0.3323, 0.5799], ["Si", 0.1664, 0.6672, 0.5389], ["Si", 0.3327, 1.0, 0.5392], ["Si", 0.1667, 0.167, 0.5388], ["Si", 0.3329, 0.4996, 0.5383], ["Si", 0.4991, 0.8334, 0.5385], ["Si", 0.4998, 0.333, 0.5383], ["Si", 0.6666, 0.6664, 0.5381], ["Si", 0.8326, 0.9994, 0.5389], ["Si", 0.6664, 0.1669, 0.5388], ["Si", 0.8337, 0.5006, 0.5389], ["Si", 0.0002, 0.8335, 0.5389], ["Si", 0.9997, 0.333, 0.539], ["C", 0.1667, 0.5, 0.525], ["C", 0.3333, 0.8333, 0.525], ["C", 0.1667, 1.0, 0.525], ["C", 0.3333, 0.3333, 0.525], ["C", 0.5, 0.6667, 0.525], ["C", 0.5, 0.1667, 0.525], ["C", 0.6667, 0.5, 0.525], ["C", 0.8333, 0.8333, 0.525], ["C", 0.6667, 1.0, 0.525], ["C", 0.8333, 0.3333, 0.525], ["C", 0.0, 0.6667, 0.525], ["C", 0.0, 0.1667, 0.525], ["Si", 0.1667, 0.5, 0.4841], ["Si", 0.3333, 0.8333, 0.4841], ["Si", 0.1667, 1.0, 0.4841], ["Si", 0.3333, 0.3333, 0.4841], ["Si", 0.5, 0.6667, 0.4841], ["Si", 0.5, 0.1667, 0.4841], ["Si", 0.6667, 0.5, 0.4841], ["Si", 0.8333, 0.8333, 0.4841], ["Si", 0.6667, 1.0, 0.4841], ["Si", 0.8333, 0.3333, 0.4841], ["Si", 0.0, 0.6667, 0.4841], ["Si", 0.0, 0.1667, 0.4841], ["C", 0.1667, 0.6667, 0.4704], ["C", 0.3333, 0.0, 0.4704], ["C", 0.1667, 0.1667, 0.4704], ["C", 0.3333, 0.5, 0.4704], ["C", 0.5, 0.8333, 0.4704], ["C", 0.5, 0.3333, 0.4704], ["C", 0.6667, 0.6667, 0.4704], ["C", 0.8333, 0.0, 0.4704], ["C", 0.6667, 0.1667, 0.4704], ["C", 0.8333, 0.5, 0.4704], ["C", 0.0, 0.8333, 0.4704], ["C", 0.0, 0.3333, 0.4704], ["Si", 0.1667, 0.6667, 0.4296], ["Si", 0.3333, 0.0, 0.4296], ["Si", 0.1667, 0.1667, 0.4296], ["Si", 0.3333, 0.5, 0.4296], ["Si", 0.5, 0.8333, 0.4296], ["Si", 0.5, 0.3333, 0.4296], ["Si", 0.6667, 0.6667, 0.4296], ["Si", 0.8333, 0.0, 0.4296], ["Si", 0.6667, 0.1667, 0.4296], ["Si", 0.8333, 0.5, 0.4296], ["Si", 0.0, 0.8333, 0.4296], ["Si", 0.0, 0.3333, 0.4296], ["C", 1.0, 0.5, 0.4161], ["C", 0.1667, 0.8333, 0.4161], ["C", 0.0, 0.0, 0.4161], ["C", 0.1667, 0.3333, 0.4161], ["C", 0.3333, 0.6667, 0.4161], ["C", 0.3333, 0.1667, 0.4161], ["C", 0.5, 0.5, 0.4161], ["C", 0.6667, 0.8333, 0.4161], ["C", 0.5, 1.0, 0.4161], ["C", 0.6667, 0.3333, 0.4161], ["C", 0.8333, 0.6667, 0.4161], ["C", 0.8333, 0.1667, 0.4161], ["Si", 1.0, 0.5, 0.3751], ["Si", 0.1667, 0.8333, 0.3751], ["Si", 0.0, 0.0, 0.3751], ["Si", 0.1667, 0.3333, 0.3751], ["Si", 0.3333, 0.6667, 0.3751], ["Si", 0.3333, 0.1667, 0.3751], ["Si", 0.5, 0.5, 0.3751], ["Si", 0.6667, 0.8333, 0.3751], ["Si", 0.5, 1.0, 0.3751], ["Si", 0.6667, 0.3333, 0.3751], ["Si", 0.8333, 0.6667, 0.3751], ["Si", 0.8333, 0.1667, 0.3751], ["C", 0.1667, 0.6667, 0.3614], ["C", 0.3333, 0.0, 0.3614], ["C", 0.1667, 0.1667, 0.3614], ["C", 0.3333, 0.5, 0.3614], ["C", 0.5, 0.8333, 0.3614], ["C", 0.5, 0.3333, 0.3614], ["C", 0.6667, 0.6667, 0.3614], ["C", 0.8333, 0.0, 0.3614], ["C", 0.6667, 0.1667, 0.3614], ["C", 0.8333, 0.5, 0.3614], ["C", 0.0, 0.8333, 0.3614], ["C", 0.0, 0.3333, 0.3614], ["H", 0.1667, 0.6667, 0.3383], ["H", 0.3333, 0.0, 0.3383], ["H", 0.1667, 0.1667, 0.3383], ["H", 0.3333, 0.5, 0.3383], ["H", 0.5, 0.8333, 0.3383], ["H", 0.5, 0.3333, 0.3383], ["H", 0.6667, 0.6667, 0.3383], ["H", 0.8333, 0.0, 0.3383], ["H", 0.6667, 0.1667, 0.3383], ["H", 0.8333, 0.5, 0.3383], ["H", 0.0, 0.8333, 0.3383], ["H", 0.0, 0.3333, 0.3383], ["Si", 0.0019, 0.5036, 0.9997], ["Si", 0.1693, 0.8374, 0.9997], ["Si", 0.9946, 0.0, 0.0002], ["Si", 0.1634, 0.3294, 0.0004], ["Si", 0.3334, 0.6693, 0.9987], ["Si", 0.3313, 0.1645, 0.9995], ["Si", 0.4972, 0.4973, 0.999], ["Si", 0.6649, 0.8321, 0.0013], ["Si", 0.5049, 0.0042, 0.0002], ["Si", 0.6663, 0.3343, 0.999], ["Si", 0.834, 0.6694, 0.9992], ["Si", 0.8348, 0.171, 0.0011], ["C", 0.1678, 0.6694, 0.0131], ["C", 0.3356, 0.0016, 0.0134], ["C", 0.1652, 0.1642, 0.0137], ["C", 0.3326, 0.5006, 0.0124], ["C", 0.4988, 0.8338, 0.0136], ["C", 0.4986, 0.3326, 0.0126], ["C", 0.665, 0.6639, 0.0131], ["C", 0.8304, 0.0011, 0.0143], ["C", 0.6683, 0.1709, 0.014], ["C", 0.8331, 0.5017, 0.0126], ["C", 0.0, 0.8345, 0.0131], ["C", 0.0012, 0.3369, 0.0139], ["Si", 0.1671, 0.6672, 0.0542], ["Si", 0.3336, 0.0003, 0.0544], ["Si", 0.1665, 0.166, 0.0545], ["Si", 0.3335, 0.5004, 0.054], ["Si", 0.4994, 0.8332, 0.0545], ["Si", 0.4997, 0.3332, 0.0541], ["Si", 0.6663, 0.6657, 0.0543], ["Si", 0.8328, 0.0003, 0.0548], ["Si", 0.6668, 0.1676, 0.0546], ["Si", 0.8332, 0.5002, 0.0541], ["Si", 0.0, 0.8334, 0.0542], ["Si", 0.0003, 0.3342, 0.0546], ["C", 0.1667, 0.5, 0.068], ["C", 0.3333, 0.8333, 0.068], ["C", 0.1667, 1.0, 0.068], ["C", 0.3333, 0.3333, 0.068], ["C", 0.5, 0.6667, 0.068], ["C", 0.5, 0.1667, 0.068], ["C", 0.6667, 0.5, 0.068], ["C", 0.8333, 0.8333, 0.068], ["C", 0.6667, 1.0, 0.068], ["C", 0.8333, 0.3333, 0.068], ["C", 0.0, 0.6667, 0.068], ["C", 0.0, 0.1667, 0.068], ["Si", 0.1667, 0.5, 0.109], ["Si", 0.3333, 0.8333, 0.109], ["Si", 0.1667, 1.0, 0.109], ["Si", 0.3333, 0.3333, 0.109], ["Si", 0.5, 0.6667, 0.109], ["Si", 0.5, 0.1667, 0.109], ["Si", 0.6667, 0.5, 0.109], ["Si", 0.8333, 0.8333, 0.109], ["Si", 0.6667, 1.0, 0.109], ["Si", 0.8333, 0.3333, 0.109], ["Si", 0.0, 0.6667, 0.109], ["Si", 0.0, 0.1667, 0.109], ["C", 0.1667, 0.6667, 0.1226], ["C", 0.3333, 0.0, 0.1226], ["C", 0.1667, 0.1667, 0.1226], ["C", 0.3333, 0.5, 0.1226], ["C", 0.5, 0.8333, 0.1226], ["C", 0.5, 0.3333, 0.1226], ["C", 0.6667, 0.6667, 0.1226], ["C", 0.8333, 0.0, 0.1226], ["C", 0.6667, 0.1667, 0.1226], ["C", 0.8333, 0.5, 0.1226], ["C", 0.0, 0.8333, 0.1226], ["C", 0.0, 0.3333, 0.1226], ["Si", 0.1667, 0.6667, 0.1635], ["Si", 0.3333, 0.0, 0.1635], ["Si", 0.1667, 0.1667, 0.1635], ["Si", 0.3333, 0.5, 0.1635], ["Si", 0.5, 0.8333, 0.1635], ["Si", 0.5, 0.3333, 0.1635], ["Si", 0.6667, 0.6667, 0.1635], ["Si", 0.8333, 0.0, 0.1635], ["Si", 0.6667, 0.1667, 0.1635], ["Si", 0.8333, 0.5, 0.1635], ["Si", 0.0, 0.8333, 0.1635], ["Si", 0.0, 0.3333, 0.1635], ["C", 1.0, 0.5, 0.177], ["C", 0.1667, 0.8333, 0.177], ["C", 0.0, 0.0, 0.177], ["C", 0.1667, 0.3333, 0.177], ["C", 0.3333, 0.6667, 0.177], ["C", 0.3333, 0.1667, 0.177], ["C", 0.5, 0.5, 0.177], ["C", 0.6667, 0.8333, 0.177], ["C", 0.5, 1.0, 0.177], ["C", 0.6667, 0.3333, 0.177], ["C", 0.8333, 0.6667, 0.177], ["C", 0.8333, 0.1667, 0.177], ["Si", 1.0, 0.5, 0.2179], ["Si", 0.1667, 0.8333, 0.2179], ["Si", 0.0, 0.0, 0.2179], ["Si", 0.1667, 0.3333, 0.2179], ["Si", 0.3333, 0.6667, 0.2179], ["Si", 0.3333, 0.1667, 0.2179], ["Si", 0.5, 0.5, 0.2179], ["Si", 0.6667, 0.8333, 0.2179], ["Si", 0.5, 1.0, 0.2179], ["Si", 0.6667, 0.3333, 0.2179], ["Si", 0.8333, 0.6667, 0.2179], ["Si", 0.8333, 0.1667, 0.2179], ["C", 0.1667, 0.6667, 0.2316], ["C", 0.3333, 0.0, 0.2316], ["C", 0.1667, 0.1667, 0.2316], ["C", 0.3333, 0.5, 0.2316], ["C", 0.5, 0.8333, 0.2316], ["C", 0.5, 0.3333, 0.2316], ["C", 0.6667, 0.6667, 0.2316], ["C", 0.8333, 0.0, 0.2316], ["C", 0.6667, 0.1667, 0.2316], ["C", 0.8333, 0.5, 0.2316], ["C", 0.0, 0.8333, 0.2316], ["C", 0.0, 0.3333, 0.2316], ["H", 0.1667, 0.6667, 0.2547], ["H", 0.3333, 0.0, 0.2547], ["H", 0.1667, 0.1667, 0.2547], ["H", 0.3333, 0.5, 0.2547], ["H", 0.5, 0.8333, 0.2547], ["H", 0.5, 0.3333, 0.2547], ["H", 0.6667, 0.6667, 0.2547], ["H", 0.8333, 0.0, 0.2547], ["H", 0.6667, 0.1667, 0.2547], ["H", 0.8333, 0.5, 0.2547], ["H", 0.0, 0.8333, 0.2547], ["H", 0.0, 0.3333, 0.2547], ["O", 0.1549, 0.3154, 0.9655], ["Y", 0.3428, 0.8179, 0.6582], ["O", 0.9086, 0.2324, 0.85], ["O", 0.1739, 0.8443, 0.964], ["O", 0.147, 0.8716, 0.9071], ["O", 0.7223, 0.1358, 0.9083], ["Pr", 0.7424, 0.7847, 0.7964], ["Pr", 0.4534, 0.9388, 0.7985], ["O", 0.3289, 0.6528, 0.628], ["O", 0.8184, 0.5188, 0.9095], ["O", 0.6639, 0.3458, 0.628], ["O", 0.4412, 0.149, 0.892], ["O", 0.9463, 0.8446, 0.6794], ["O", 0.5452, 0.4953, 0.8996], ["O", 0.9279, 0.9754, 0.9078], ["Y", 0.3718, 0.3063, 0.8686], ["O", 0.1611, 0.3989, 0.6907], ["Y", 0.6539, 0.6611, 0.9348], ["O", 0.2671, 0.2618, 0.9116], ["Pr", 0.1872, 0.0343, 0.6653], ["O", 0.4943, 0.4901, 0.9623], ["Pr", 0.1585, 0.0529, 0.7968], ["O", 0.1822, 0.074, 0.7216], ["O", 0.0073, 0.0139, 0.6282], ["O", 0.4147, 0.388, 0.7051], ["O", 0.6345, 0.1971, 0.7196], ["O", 0.6625, 0.8228, 0.9661], ["Pr", 0.9693, 0.8048, 0.7286], ["O", 0.5761, 0.5177, 0.7795], ["O", 0.8356, 0.6768, 0.963], ["O", 0.8252, 0.6785, 0.6284], ["Y", 0.7491, 0.5655, 0.8673], ["Pr", 0.8608, 0.4157, 0.7295], ["O", 0.3293, 0.1597, 0.9637], ["O", 0.9127, 0.2175, 0.7443], ["Y", 0.607, 0.3325, 0.796], ["O", 0.7233, 0.8087, 0.7435], ["Pr", 0.3783, 0.4983, 0.662], ["O", 0.8238, 0.1573, 0.6283], ["O", 0.0029, 0.5122, 0.9639], ["O", 0.5071, 0.7511, 0.8093], ["Pr", 0.0872, 0.4865, 0.8615], ["Y", 0.006, 0.6816, 0.9348], ["O", 0.324, 0.4766, 0.8523], ["Y", 0.5714, 0.5695, 0.7333], ["Pr", 0.631, 0.1902, 0.6633], ["O", 0.933, 0.5748, 0.8457], ["Pr", 0.3359, 0.4971, 0.7972], ["O", 0.1767, 0.2646, 0.7785], ["O", 0.4221, 0.9, 0.7441], ["O", 0.0414, 0.4117, 0.9089], ["O", 0.8624, 0.4051, 0.6787], ["Y", 0.4898, 0.2996, 0.932], ["O", 0.3322, 0.6732, 0.9628], ["Pr", 0.3943, 0.8677, 0.9297], ["O", 0.1158, 0.4859, 0.8084], ["Y", 0.2696, 0.9266, 0.8657], ["O", 0.4091, 0.1436, 0.7774], ["Y", 0.816, 0.9153, 0.6548], ["Y", 0.9484, 0.6308, 0.6601], ["O", 0.8036, 0.0773, 0.6827], ["O", 0.2795, 0.7159, 0.8842], ["O", 0.0722, 0.6476, 0.7464], ["O", 0.6375, 0.8054, 0.6273], ["O", 0.9722, 0.8238, 0.78], ["O", 0.4847, 0.9514, 0.8525], ["O", 0.0026, 0.5006, 0.6286], ["Pr", 0.4965, 0.7314, 0.8636], ["O", 0.2265, 0.8745, 0.8184], ["O", 0.4303, 0.7105, 0.6875], ["O", 0.659, 0.1561, 0.809], ["O", 0.6642, 0.3339, 0.9631], ["O", 0.8261, 0.4221, 0.7806], ["Y", 0.8408, 0.335, 0.9338], ["O", 0.3362, 0.5374, 0.7466], ["Pr", 0.0269, 0.6454, 0.7973], ["Y", 0.1366, 0.0467, 0.9323], ["O", 0.1621, 0.8306, 0.6302], ["O", 0.8396, 0.1812, 0.9658], ["O", 0.5835, 0.368, 0.843], ["O", 0.1722, 0.3416, 0.6294], ["O", 0.7747, 0.5788, 0.7186], ["Y", 0.4042, 0.09, 0.7294], ["O", 0.5184, 0.0102, 0.9651], ["O", 0.4991, 0.9954, 0.6284], ["O", 0.9139, 0.0233, 0.8092], ["O", 0.1902, 0.096, 0.8495], ["Y", 0.1979, 0.2988, 0.7294], ["O", 0.7481, 0.7621, 0.851], ["O", 0.3372, 0.1789, 0.6291], ["O", 0.9767, 0.9981, 0.9652], ["Pr", 0.9398, 0.0337, 0.8603], ["Y", 0.2733, 0.6834, 0.724], ["Pr", 0.7069, 0.0158, 0.7272], ["O", 0.1499, 0.7268, 0.6875], ["Pr", 0.6606, 0.1813, 0.8627], ["O", 0.5795, 0.8008, 0.912], ["Y", 0.7814, 0.0028, 0.9358], ["Pr", 0.2527, 0.4637, 0.9302], ["O", 0.3917, 0.0282, 0.6822], ["Y", 0.989, 0.3191, 0.6583], ["Pr", 0.9218, 0.2475, 0.7959]]}, "structure_after_r2scan": {"lattice_angstrom": [[9.228, 5.328, 0.0], [-9.228, 5.328, 0.0], [0.0, 0.0, 46.211]], "sites_fractional": [["Si", 0.0018, 0.5, 0.5936], ["Si", 0.1666, 0.8331, 0.5947], ["Si", 0.0018, 0.0028, 0.5937], ["Si", 0.1666, 0.3313, 0.5938], ["Si", 0.333, 0.6647, 0.5933], ["Si", 0.3324, 0.1679, 0.595], ["Si", 0.501, 0.4995, 0.5845], ["Si", 0.6587, 0.8288, 0.5931], ["Si", 0.4997, 0.9995, 0.5936], ["Si", 0.6692, 0.3365, 0.5943], ["Si", 0.8336, 0.668, 0.5941], ["Si", 0.8289, 0.1645, 0.5932], ["C", 0.1674, 0.6671, 0.58], ["C", 0.3325, 0.0009, 0.5807], ["C", 0.1675, 0.1675, 0.5798], ["C", 0.3324, 0.4983, 0.5791], ["C", 0.4969, 0.8321, 0.5791], ["C", 0.5, 0.3319, 0.5796], ["C", 0.6675, 0.6669, 0.5788], ["C", 0.8308, 0.9972, 0.5803], ["C", 0.6649, 0.1676, 0.5797], ["C", 0.835, 0.5021, 0.5801], ["C", 0.0007, 0.8345, 0.5804], ["C", 1.0, 0.332, 0.5801], ["Si", 0.1669, 0.6676, 0.5391], ["Si", 0.3324, 0.9997, 0.5394], ["Si", 0.1663, 0.1662, 0.539], ["Si", 0.3324, 0.4995, 0.5377], ["Si", 0.4992, 0.8337, 0.5387], ["Si", 0.4999, 0.332, 0.5379], ["Si", 0.6678, 0.6674, 0.5376], ["Si", 0.8328, 0.9996, 0.5391], ["Si", 0.6666, 0.1669, 0.539], ["Si", 0.8342, 0.5004, 0.5392], ["Si", 0.0007, 0.8335, 0.5393], ["Si", 0.9996, 0.3325, 0.5391], ["C", 0.1667, 0.5, 0.525], ["C", 0.3333, 0.8333, 0.525], ["C", 0.1667, 1.0, 0.525], ["C", 0.3333, 0.3333, 0.525], ["C", 0.5, 0.6667, 0.525], ["C", 0.5, 0.1667, 0.525], ["C", 0.6667, 0.5, 0.525], ["C", 0.8333, 0.8333, 0.525], ["C", 0.6667, 1.0, 0.525], ["C", 0.8333, 0.3333, 0.525], ["C", 0.0, 0.6667, 0.525], ["C", 0.0, 0.1667, 0.525], ["Si", 0.1667, 0.5, 0.4841], ["Si", 0.3333, 0.8333, 0.4841], ["Si", 0.1667, 1.0, 0.4841], ["Si", 0.3333, 0.3333, 0.4841], ["Si", 0.5, 0.6667, 0.4841], ["Si", 0.5, 0.1667, 0.4841], ["Si", 0.6667, 0.5, 0.4841], ["Si", 0.8333, 0.8333, 0.4841], ["Si", 0.6667, 1.0, 0.4841], ["Si", 0.8333, 0.3333, 0.4841], ["Si", 0.0, 0.6667, 0.4841], ["Si", 0.0, 0.1667, 0.4841], ["C", 0.1667, 0.6667, 0.4704], ["C", 0.3333, 0.0, 0.4704], ["C", 0.1667, 0.1667, 0.4704], ["C", 0.3333, 0.5, 0.4704], ["C", 0.5, 0.8333, 0.4704], ["C", 0.5, 0.3333, 0.4704], ["C", 0.6667, 0.6667, 0.4704], ["C", 0.8333, 0.0, 0.4704], ["C", 0.6667, 0.1667, 0.4704], ["C", 0.8333, 0.5, 0.4704], ["C", 0.0, 0.8333, 0.4704], ["C", 0.0, 0.3333, 0.4704], ["Si", 0.1667, 0.6667, 0.4296], ["Si", 0.3333, 0.0, 0.4296], ["Si", 0.1667, 0.1667, 0.4296], ["Si", 0.3333, 0.5, 0.4296], ["Si", 0.5, 0.8333, 0.4296], ["Si", 0.5, 0.3333, 0.4296], ["Si", 0.6667, 0.6667, 0.4296], ["Si", 0.8333, 0.0, 0.4296], ["Si", 0.6667, 0.1667, 0.4296], ["Si", 0.8333, 0.5, 0.4296], ["Si", 0.0, 0.8333, 0.4296], ["Si", 0.0, 0.3333, 0.4296], ["C", 1.0, 0.5, 0.4161], ["C", 0.1667, 0.8333, 0.4161], ["C", 0.0, 0.0, 0.4161], ["C", 0.1667, 0.3333, 0.4161], ["C", 0.3333, 0.6667, 0.4161], ["C", 0.3333, 0.1667, 0.4161], ["C", 0.5, 0.5, 0.4161], ["C", 0.6667, 0.8333, 0.4161], ["C", 0.5, 1.0, 0.4161], ["C", 0.6667, 0.3333, 0.4161], ["C", 0.8333, 0.6667, 0.4161], ["C", 0.8333, 0.1667, 0.4161], ["Si", 1.0, 0.5, 0.3751], ["Si", 0.1667, 0.8333, 0.3751], ["Si", 0.0, 0.0, 0.3751], ["Si", 0.1667, 0.3333, 0.3751], ["Si", 0.3333, 0.6667, 0.3751], ["Si", 0.3333, 0.1667, 0.3751], ["Si", 0.5, 0.5, 0.3751], ["Si", 0.6667, 0.8333, 0.3751], ["Si", 0.5, 1.0, 0.3751], ["Si", 0.6667, 0.3333, 0.3751], ["Si", 0.8333, 0.6667, 0.3751], ["Si", 0.8333, 0.1667, 0.3751], ["C", 0.1667, 0.6667, 0.3614], ["C", 0.3333, 0.0, 0.3614], ["C", 0.1667, 0.1667, 0.3614], ["C", 0.3333, 0.5, 0.3614], ["C", 0.5, 0.8333, 0.3614], ["C", 0.5, 0.3333, 0.3614], ["C", 0.6667, 0.6667, 0.3614], ["C", 0.8333, 0.0, 0.3614], ["C", 0.6667, 0.1667, 0.3614], ["C", 0.8333, 0.5, 0.3614], ["C", 0.0, 0.8333, 0.3614], ["C", 0.0, 0.3333, 0.3614], ["H", 0.1667, 0.6667, 0.3383], ["H", 0.3333, 0.0, 0.3383], ["H", 0.1667, 0.1667, 0.3383], ["H", 0.3333, 0.5, 0.3383], ["H", 0.5, 0.8333, 0.3383], ["H", 0.5, 0.3333, 0.3383], ["H", 0.6667, 0.6667, 0.3383], ["H", 0.8333, 0.0, 0.3383], ["H", 0.6667, 0.1667, 0.3383], ["H", 0.8333, 0.5, 0.3383], ["H", 0.0, 0.8333, 0.3383], ["H", 0.0, 0.3333, 0.3383], ["Si", 0.9999, 0.5002, 0.0011], ["Si", 0.1676, 0.8358, 0.9997], ["Si", 0.9971, 0.0003, 0.0003], ["Si", 0.1632, 0.3297, 0.0004], ["Si", 0.3323, 0.6665, 0.9986], ["Si", 0.3317, 0.1641, 0.9999], ["Si", 0.4986, 0.4969, 0.9986], ["Si", 0.666, 0.8304, 0.0004], ["Si", 0.5032, 0.003, 0.9995], ["Si", 0.6676, 0.333, 0.9995], ["Si", 0.837, 0.6682, 0.9991], ["Si", 0.834, 0.1675, 0.0013], ["C", 0.1677, 0.6681, 0.0131], ["C", 0.3348, 0.0001, 0.0134], ["C", 0.1661, 0.1651, 0.0137], ["C", 0.3334, 0.4998, 0.0122], ["C", 0.4993, 0.8326, 0.0127], ["C", 0.4995, 0.3322, 0.0126], ["C", 0.6663, 0.6632, 0.0127], ["C", 0.8311, 0.9989, 0.014], ["C", 0.6676, 0.1682, 0.0138], ["C", 0.8326, 0.5003, 0.0134], ["C", 0.0005, 0.8344, 0.0134], ["C", 0.0001, 0.3338, 0.0144], ["Si", 0.1673, 0.6672, 0.0542], ["Si", 0.3335, 0.9999, 0.0542], ["Si", 0.1665, 0.1661, 0.0544], ["Si", 0.3336, 0.5003, 0.0539], ["Si", 0.4995, 0.8331, 0.054], ["Si", 0.5, 0.3333, 0.054], ["Si", 0.6665, 0.6655, 0.054], ["Si", 0.8328, 0.9997, 0.0546], ["Si", 0.6667, 0.167, 0.0545], ["Si", 0.8328, 0.5, 0.0543], ["Si", 0.0, 0.8334, 0.0542], ["Si", 0.9999, 0.3334, 0.0548], ["C", 0.1667, 0.5, 0.068], ["C", 0.3333, 0.8333, 0.068], ["C", 0.1667, 1.0, 0.068], ["C", 0.3333, 0.3333, 0.068], ["C", 0.5, 0.6667, 0.068], ["C", 0.5, 0.1667, 0.068], ["C", 0.6667, 0.5, 0.068], ["C", 0.8333, 0.8333, 0.068], ["C", 0.6667, 1.0, 0.068], ["C", 0.8333, 0.3333, 0.068], ["C", 0.0, 0.6667, 0.068], ["C", 0.0, 0.1667, 0.068], ["Si", 0.1667, 0.5, 0.109], ["Si", 0.3333, 0.8333, 0.109], ["Si", 0.1667, 1.0, 0.109], ["Si", 0.3333, 0.3333, 0.109], ["Si", 0.5, 0.6667, 0.109], ["Si", 0.5, 0.1667, 0.109], ["Si", 0.6667, 0.5, 0.109], ["Si", 0.8333, 0.8333, 0.109], ["Si", 0.6667, 1.0, 0.109], ["Si", 0.8333, 0.3333, 0.109], ["Si", 0.0, 0.6667, 0.109], ["Si", 0.0, 0.1667, 0.109], ["C", 0.1667, 0.6667, 0.1226], ["C", 0.3333, 0.0, 0.1226], ["C", 0.1667, 0.1667, 0.1226], ["C", 0.3333, 0.5, 0.1226], ["C", 0.5, 0.8333, 0.1226], ["C", 0.5, 0.3333, 0.1226], ["C", 0.6667, 0.6667, 0.1226], ["C", 0.8333, 0.0, 0.1226], ["C", 0.6667, 0.1667, 0.1226], ["C", 0.8333, 0.5, 0.1226], ["C", 0.0, 0.8333, 0.1226], ["C", 0.0, 0.3333, 0.1226], ["Si", 0.1667, 0.6667, 0.1635], ["Si", 0.3333, 0.0, 0.1635], ["Si", 0.1667, 0.1667, 0.1635], ["Si", 0.3333, 0.5, 0.1635], ["Si", 0.5, 0.8333, 0.1635], ["Si", 0.5, 0.3333, 0.1635], ["Si", 0.6667, 0.6667, 0.1635], ["Si", 0.8333, 0.0, 0.1635], ["Si", 0.6667, 0.1667, 0.1635], ["Si", 0.8333, 0.5, 0.1635], ["Si", 0.0, 0.8333, 0.1635], ["Si", 0.0, 0.3333, 0.1635], ["C", 1.0, 0.5, 0.177], ["C", 0.1667, 0.8333, 0.177], ["C", 0.0, 0.0, 0.177], ["C", 0.1667, 0.3333, 0.177], ["C", 0.3333, 0.6667, 0.177], ["C", 0.3333, 0.1667, 0.177], ["C", 0.5, 0.5, 0.177], ["C", 0.6667, 0.8333, 0.177], ["C", 0.5, 1.0, 0.177], ["C", 0.6667, 0.3333, 0.177], ["C", 0.8333, 0.6667, 0.177], ["C", 0.8333, 0.1667, 0.177], ["Si", 1.0, 0.5, 0.2179], ["Si", 0.1667, 0.8333, 0.2179], ["Si", 0.0, 0.0, 0.2179], ["Si", 0.1667, 0.3333, 0.2179], ["Si", 0.3333, 0.6667, 0.2179], ["Si", 0.3333, 0.1667, 0.2179], ["Si", 0.5, 0.5, 0.2179], ["Si", 0.6667, 0.8333, 0.2179], ["Si", 0.5, 1.0, 0.2179], ["Si", 0.6667, 0.3333, 0.2179], ["Si", 0.8333, 0.6667, 0.2179], ["Si", 0.8333, 0.1667, 0.2179], ["C", 0.1667, 0.6667, 0.2316], ["C", 0.3333, 0.0, 0.2316], ["C", 0.1667, 0.1667, 0.2316], ["C", 0.3333, 0.5, 0.2316], ["C", 0.5, 0.8333, 0.2316], ["C", 0.5, 0.3333, 0.2316], ["C", 0.6667, 0.6667, 0.2316], ["C", 0.8333, 0.0, 0.2316], ["C", 0.6667, 0.1667, 0.2316], ["C", 0.8333, 0.5, 0.2316], ["C", 0.0, 0.8333, 0.2316], ["C", 0.0, 0.3333, 0.2316], ["H", 0.1667, 0.6667, 0.2547], ["H", 0.3333, 0.0, 0.2547], ["H", 0.1667, 0.1667, 0.2547], ["H", 0.3333, 0.5, 0.2547], ["H", 0.5, 0.8333, 0.2547], ["H", 0.5, 0.3333, 0.2547], ["H", 0.6667, 0.6667, 0.2547], ["H", 0.8333, 0.0, 0.2547], ["H", 0.6667, 0.1667, 0.2547], ["H", 0.8333, 0.5, 0.2547], ["H", 0.0, 0.8333, 0.2547], ["H", 0.0, 0.3333, 0.2547], ["O", 0.1535, 0.3203, 0.9655], ["Y", 0.3497, 0.8113, 0.6583], ["O", 0.9342, 0.2261, 0.8515], ["O", 0.1677, 0.8416, 0.964], ["O", 0.1837, 0.861, 0.9078], ["O", 0.7603, 0.14, 0.9068], ["Pr", 0.7569, 0.7787, 0.7955], ["Pr", 0.4726, 0.934, 0.7986], ["O", 0.3326, 0.6474, 0.6282], ["O", 0.8122, 0.5224, 0.9113], ["O", 0.664, 0.3432, 0.629], ["O", 0.4652, 0.15, 0.8923], ["O", 0.9546, 0.8352, 0.6803], ["O", 0.5429, 0.4869, 0.899], ["O", 0.9339, 0.9385, 0.9081], ["Y", 0.3828, 0.2946, 0.8689], ["O", 0.1609, 0.3812, 0.6914], ["Y", 0.673, 0.6548, 0.9339], ["O", 0.2659, 0.2441, 0.9108], ["Pr", 0.1938, 0.0206, 0.6655], ["O", 0.4977, 0.4898, 0.9616], ["Pr", 0.1708, 0.0393, 0.7972], ["O", 0.1936, 0.0629, 0.7225], ["O", 0.0094, 0.013, 0.6293], ["O", 0.4232, 0.3802, 0.7059], ["O", 0.6493, 0.1941, 0.7212], ["O", 0.6679, 0.8206, 0.965], ["Pr", 0.9949, 0.7916, 0.7286], ["O", 0.5897, 0.5094, 0.7804], ["O", 0.8464, 0.6729, 0.9633], ["O", 0.8283, 0.6782, 0.6292], ["Y", 0.7604, 0.5577, 0.8671], ["Pr", 0.8782, 0.4071, 0.7295], ["O", 0.3299, 0.1605, 0.9642], ["O", 0.934, 0.2133, 0.7448], ["Y", 0.6238, 0.3232, 0.7959], ["O", 0.7276, 0.8014, 0.7444], ["Pr", 0.3699, 0.4825, 0.6642], ["O", 0.8208, 0.1615, 0.6284], ["O", 0.9958, 0.5019, 0.9659], ["O", 0.5224, 0.7446, 0.8089], ["Pr", 0.1051, 0.4803, 0.8617], ["Y", 0.023, 0.6633, 0.9338], ["O", 0.3382, 0.4661, 0.8513], ["Y", 0.5861, 0.5619, 0.7339], ["Pr", 0.6407, 0.1814, 0.6632], ["O", 0.9449, 0.5606, 0.8467], ["Pr", 0.3522, 0.4909, 0.7974], ["O", 0.1931, 0.2561, 0.7798], ["O", 0.4444, 0.8966, 0.7448], ["O", 0.0602, 0.4612, 0.9122], ["O", 0.871, 0.3987, 0.6789], ["Y", 0.4938, 0.2919, 0.9327], ["O", 0.3295, 0.6653, 0.9622], ["Pr", 0.4104, 0.8545, 0.9293], ["O", 0.1328, 0.4808, 0.8088], ["Y", 0.2906, 0.9143, 0.8652], ["O", 0.4228, 0.1318, 0.7785], ["Y", 0.8194, 0.8967, 0.6555], ["Y", 0.9518, 0.6237, 0.6603], ["O", 0.8026, 0.0634, 0.682], ["O", 0.2996, 0.7071, 0.8806], ["O", 0.0895, 0.6378, 0.7471], ["O", 0.6403, 0.8037, 0.6277], ["O", 0.9877, 0.8129, 0.78], ["O", 0.5074, 0.9474, 0.8526], ["O", 0.0076, 0.4999, 0.6289], ["Pr", 0.512, 0.7203, 0.8628], ["O", 0.243, 0.8608, 0.8179], ["O", 0.4328, 0.6997, 0.6876], ["O", 0.682, 0.1495, 0.8088], ["O", 0.668, 0.3314, 0.9634], ["O", 0.8422, 0.4136, 0.7808], ["Y", 0.845, 0.3291, 0.9353], ["O", 0.3461, 0.5285, 0.747], ["Pr", 0.0399, 0.6338, 0.7978], ["Y", 0.1452, 0.0224, 0.9333], ["O", 0.1668, 0.8287, 0.6309], ["O", 0.8373, 0.1712, 0.9658], ["O", 0.6005, 0.3549, 0.8434], ["O", 0.1774, 0.3418, 0.6292], ["O", 0.7888, 0.5697, 0.7206], ["Y", 0.4194, 0.0842, 0.7299], ["O", 0.512, 0.0115, 0.9643], ["O", 0.4995, 0.9923, 0.6288], ["O", 0.9289, 0.0147, 0.8092], ["O", 0.2003, 0.0801, 0.8492], ["Y", 0.2042, 0.2871, 0.7309], ["O", 0.7637, 0.754, 0.8498], ["O", 0.3362, 0.1801, 0.6299], ["O", 0.9871, 0.0026, 0.965], ["Pr", 0.9549, 0.0193, 0.8604], ["Y", 0.2922, 0.6809, 0.7251], ["Pr", 0.724, 0.0133, 0.7276], ["O", 0.1559, 0.7261, 0.6889], ["Pr", 0.6802, 0.1769, 0.8623], ["O", 0.5925, 0.7957, 0.911], ["Y", 0.8023, 0.9975, 0.9354], ["Pr", 0.2674, 0.4575, 0.9301], ["O", 0.404, 0.0219, 0.683], ["Y", 0.9935, 0.313, 0.6572], ["Pr", 0.9426, 0.2417, 0.7969]]}, "definitions": "The barrier for holes is the channel's valence edge less the insulator's, and that for electrons is the insulator's conduction edge less the channel's. By our own rule, the glass's valence edge passes over one filled level for every 20 anions, which in oxides usually puts it 0.2 to 0.7 eV under the highest, and with nitrogen can put it further. Its conduction edge passes over up to as many empty levels that are spread over fewer than ten atoms.", "run_times": ["r²SCAN and HSE06 on the channel's crystal in our DFT code (8 atoms): 8 s on 16 vCPUs (Intel Xeon).", "melt, quench and vibrations of the glass with PET-MAD, 6 runs (95 atoms): 1,879 to 1,915 s each on 4 vCPUs (AMD EPYC).", "r²SCAN relaxation of the glass in our DFT code, 6 runs (95 atoms): 164 to 748 s each on 16 vCPUs (AMD EPYC, Intel Xeon).", "levels of the glass in our DFT code, once with HSE06 and twice with dielectric-dependent PBE0, 6 runs (95 atoms): 259 to 414 s each on 16 vCPUs (AMD EPYC).", "melt and quench of the insulator on the channel with PET-MAD, 10 runs (270 atoms): 901 to 5,745 s each on 16 vCPUs (AMD EPYC, Intel Xeon).", "r²SCAN relaxation of the stack in our DFT code, 10 runs (366 atoms): 202 to 767 s each on 16 vCPUs (AMD EPYC, Intel Xeon)."]}